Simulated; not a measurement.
{"property": "core-level binding energies and their shifts (XPS)", "surface": "hydroxylated monoclinic ZrO₂(-111), with 4.5 bridging OH per nm²", "species": "benzotriazole (benzotriazole), adsorbed whole. 1 of its N is bonded to 1 Zr of the surface. It donates 1 hydrogen bond. Within the slab 1 Zr–O bond opened.", "structure_from": "r²SCAN+rVV10 in our DFT code relaxed it, after a search with a learned potential. It's the lowest structure found in which the adsorbate stays whole, but the search also met a lower product of a reaction. In that functional it lies at -1.46 eV from the clean slab and the free adsorbate.", "series": ["Core levels after adsorption of aromatic rings on hydroxylated monoclinic ZrO₂(-111), with 4.5 bridging OH per nm², changing the ring", "Core levels after adsorption of benzotriazole on hydroxylated crystalline oxides, changing the oxide"], "slab": "The slab was cut from the bulk crystal, with 3 trilayers, of which the lowest is held. Water was split on it, at places that were sought with the learned potential PET-MAD and ranked in r²SCAN+rVV10. Its back has the same ending, which is held too. Here its cell has 17 H, 78 O, 36 Zr, 6 C and 3 N in all, on 1.33 nm², which makes 0.75 of the added species per nm². Every OH bridges two Zr, whereas half of those on the like face of HfO₂ are terminal, so the two differ in their sites as well as their cation.", "definition": "A binding energy is the energy that takes one electron out of that atom's core shell, with the other electrons relaxed and the nuclei held, as in the main line of an X-ray photoelectron spectrum (XPS). It counts from the clean face's vacuum level, with the substrate's own lines held where they are on the clean face, as spectra are aligned in practice. A measured spectrum counts from the sample's Fermi level, and so lies several eV lower, so it's the distances between the lines here, the substrate's included, that compare with one. A shift is this line less the other, so that a positive one is a higher binding energy. Its initial-state part is the change in the depth of the shell's Kohn–Sham level without a hole, and its final-state part is the rest, which is negative where the hole is better screened. Satellites, multiplets and vibrations are left out.", "method": "Plane-wave PAW DFT in VASP 6.6.1, in r²SCAN, HSE06 and PBEsol, all on that one structure, with a cutoff of 450 eV, real-space projectors, Gaussian smearing of 0.05 eV, the Γ point, and the Coulomb kernel cut off across the vacuum. The PAW files are H, O, Zr_sv, C and N_GW. Each energy is the difference of two self-consistent total energies, with and without the hole (ΔSCF). The hole is spherical and has no spin, and the rest of the core is frozen. The runs have no spin. The electron leaves the slab. Our own classical correction turns the thin slab, with a hole in every cell, into a thick solid with one hole. It treats the hole as a charge in a layered dielectric (after Komsa and Pasquarello, Phys. Rev. Lett. 110, 095505, 2013), whose permittivity is the slab's own answer to a field in r²SCAN. With a hole the bands' fillings are held, with few or no empty bands, so VASP's warnings of too few bands and of their order are expected. The energy is minimised until a step gains under 3 meV, or for at most 16 steps (twice, if those still gain over 30), in PBEsol from the ground state's orbitals, and then in each other functional from the last one's. That aims at the state which grows out of the ground state, though where the hole pulls an empty level down, electrons can drift into it. Charges are Bader's, from critic2, and count the hole's own. They're only a rough guide to a shift, since a hole makes its atom's basin swell, and the border between two atoms of one element moves easily. So a species' gain of Bader electrons overstates what the hole draws from the slab, most of all where its atom is bonded to the surface. A bond here is a distance within about 0.4 Å of the sum of two covalent radii.", "scale": "The calculation gives only differences, so each functional is made to match one measured line of each element, which no shift depends on: N 1s at 405.52 eV in NH3 gas (as given by Jana and Herbert, 2023); C 1s at 290.84 eV in CH4 gas (as given by Wang and Chong, 2025); Zr 3d5/2 at 178.8 eV from the Fermi level in zirconium (as given by the X-Ray Data Booklet), with HSE06 made to match r²SCAN on ZrCl4 gas instead; O 1s at 539.9 eV in H2O gas (as given by Ozaki et al., 2016). ", "known_errors": "Our lab check was on OH, water and small molecules on oxides, half of them on TiO₂. r²SCAN missed 14 measured shifts between two lines of one element in one sample by 0.30 eV on average, or 11% of their mean size (HSE06 by 0.31 eV and PBEsol by 0.29 eV), and by 1.1 at most, and had the right sign in 14 of the 14 of 0.2 eV or more. It missed 4 distances between lines of unlike elements by 0.34 eV on average, or 0.16% (HSE06 by 0.26 eV and PBEsol by 0.53 eV), and by 0.5 at most. That met our own marks. It had no case like this one, with such a species on this sort of substrate, so these values' errors may be larger. A transition metal's own line in a compound is less sure: r²SCAN missed 6 measured shifts of Ti, Cr, Fe and Co between gases by 0.45 eV on average, or 18% (HSE06 by 0.30 eV). The scale of Zr is set in a metallic crystal, and carries over to other materials less well. On such scales r²SCAN's binding energies of gases were off from measurements by -0.1 to +0.1 eV for Sn, -1.2 to -0.3 eV for Ti, -1.1 to -0.3 eV for Cr, +0.3 to +0.4 eV for Fe and +0.2 to +0.9 eV for Co (at most 0.3%), and no other element was tested. A distance between such a line and another element's has that error too, and shifts between like compounds should be surer. On the molecules by which we chose the PAW files, r²SCAN's shifts differed on average from those of all-electron PySCF, whose whole core relaxes, by 0.04 eV for N (1%; 8 molecules; 0.02 eV in the final-state part alone), 0.05 eV for C (1%; 10 molecules; 0.03 eV in the final-state part alone), 0.05 eV for Zr (2%; 4 molecules; 0.05 eV in the final-state part alone) and 0.03 eV for O (2%; 8 molecules; 0.05 eV in the final-state part alone). In tests on a few insulators and semiconductors, a line moved by 0.03 eV on average and 0.16 at most with the holes twice as far apart, at the same coverage (21 holes, in PBEsol); by 0.03 eV on average and 0.10 at most with a thicker slab (9 holes, in PBEsol); by 0.01 eV on average and 0.08 at most with a finer k-mesh (15 holes, in PBEsol); by 0.03 eV on average and 0.13 at most with a cutoff of 600 eV and exact projectors (9 holes, in r²SCAN). Between our thin slabs of one compound, the distance of the substrate's own lines from each other varies by up to about 0.4 eV (0.7 in SrTiO₃). No shift of a surface species from a free molecule was checked against measurements, and such a one also has the error of the face's vacuum level. The lines are for this coverage, and include the field of the species in the other cells. In three PBEsol tests outside metals, a quarter of the coverage moved a line by 0.14 to 0.37 eV, or 14 to 27% of the species' change to the vacuum level. A line also depends on its structure: bonds 0.02 Å shorter moved one molecule's Hf 4f by 0.22 eV.", "substrate": {"about": "Its own lines are of a hole on one atom near the clean slab's middle, which is only 5 Å under its outermost atoms, moved by their initial-state shifts to the mean of that element's atoms there.", "binding_energy_eV": {"Zr 3d5/2": {"r²SCAN": 186.1, "HSE06": 186.12, "PBEsol": 185.78}, "O 1s": {"r²SCAN": 534.66, "HSE06": 534.63, "PBEsol": 534.83}}, "standard_deviation_of_those_atoms'_levels_in_r²SCAN_eV": {"Zr": 0.05, "O": 0.22}, "electronic_permittivity_in_the_slab's_middle_in_r²SCAN": 4.9, "change_of_the_vacuum_level_from_the_clean_face's_in_r²SCAN_eV": -0.49}, "lines": [{"line": "N 1s", "atom": "N1", "which_is": "N in benzotriazole, bonded to 2 N, and to Zr of the surface", "atoms_like_it_with_itself": 1, "bond_lengths_ang": {"N": [1.3, 1.33], "surface Zr": [2.4]}, "height_over_the_clean_face's_outermost_heavy_atom_ang": 1.1, "binding_energy_eV": {"r²SCAN": 405.59, "HSE06": 405.75, "PBEsol": 405.66}, "shifts": [{"from": "free benzotriazole's N bonded to 2 N", "eV": {"r²SCAN": -0.56, "HSE06": -0.55, "PBEsol": -0.56}, "initial-state_part_in_r²SCAN_eV": 0.76, "final-state_part_in_r²SCAN_eV": -1.32}], "in_r²SCAN": {"bader_charge_without_and_with_the_hole_e": [-0.22, -0.46], "species'_gain_of_bader_electrons_with_the_hole": 0.13, "correction_for_the_hole's_images_already_included_eV": 2.99}}, {"line": "C 1s", "atom": "C2", "which_is": "C in benzotriazole, bonded to N and 2 C", "atoms_like_it_with_itself": 1, "bond_lengths_ang": {"N": [1.37], "C": [1.4, 1.41]}, "height_over_the_clean_face's_outermost_heavy_atom_ang": 3.2, "binding_energy_eV": {"r²SCAN": 290.55, "HSE06": 290.64, "PBEsol": 290.62}, "shifts": [{"from": "free benzotriazole's C bonded to N and 2 C (the one at 291.17 eV in r²SCAN, 1.38, 1.40 and 1.41 Å from its heavy neighbours)", "eV": {"r²SCAN": -0.63, "HSE06": -0.6, "PBEsol": -0.66}, "initial-state_part_in_r²SCAN_eV": 0.38, "final-state_part_in_r²SCAN_eV": -1.01}], "in_r²SCAN": {"bader_charge_without_and_with_the_hole_e": [0.38, -0.82], "species'_gain_of_bader_electrons_with_the_hole": 0.11, "correction_for_the_hole's_images_already_included_eV": 3.07}}, {"line": "C 1s", "atom": "C3", "which_is": "C in benzotriazole, bonded to N and 2 C", "atoms_like_it_with_itself": 1, "bond_lengths_ang": {"N": [1.35], "C": [1.4, 1.41]}, "height_over_the_clean_face's_outermost_heavy_atom_ang": 3.1, "binding_energy_eV": {"r²SCAN": 290.93, "HSE06": 291.03, "PBEsol": 290.98}, "shifts": [{"from": "free benzotriazole's C bonded to N and 2 C (the one at 291.79 eV in r²SCAN, 1.36, 1.39 and 1.41 Å from its heavy neighbours)", "eV": {"r²SCAN": -0.87, "HSE06": -0.84, "PBEsol": -0.89}, "initial-state_part_in_r²SCAN_eV": 0.16, "final-state_part_in_r²SCAN_eV": -1.03}], "in_r²SCAN": {"bader_charge_without_and_with_the_hole_e": [0.38, -0.79], "species'_gain_of_bader_electrons_with_the_hole": 0.12, "correction_for_the_hole's_images_already_included_eV": 3.07}}, {"line": "N 1s", "atom": "N4", "which_is": "N in benzotriazole, bonded to H, N and C", "atoms_like_it_with_itself": 1, "bond_lengths_ang": {"H": [1.09], "N": [1.33], "C": [1.35]}, "hydrogen_bonds": ["donated to O, 1.48 Å from the H"], "height_over_the_clean_face's_outermost_heavy_atom_ang": 1.8, "binding_energy_eV": {"r²SCAN": 405.4, "HSE06": 405.48, "PBEsol": 405.44}, "shifts": [{"from": "free benzotriazole's N bonded to H, C and N", "eV": {"r²SCAN": -1.52, "HSE06": -1.5, "PBEsol": -1.54}, "initial-state_part_in_r²SCAN_eV": -0.18, "final-state_part_in_r²SCAN_eV": -1.34}], "in_r²SCAN": {"bader_charge_without_and_with_the_hole_e": [-0.85, -0.91], "species'_gain_of_bader_electrons_with_the_hole": 0.15, "correction_for_the_hole's_images_already_included_eV": 2.96}}, {"line": "N 1s", "atom": "N5", "which_is": "N in benzotriazole, bonded to N and C", "atoms_like_it_with_itself": 1, "bond_lengths_ang": {"N": [1.3], "C": [1.37]}, "height_over_the_clean_face's_outermost_heavy_atom_ang": 1.9, "binding_energy_eV": {"r²SCAN": 404.42, "HSE06": 404.56, "PBEsol": 404.48}, "shifts": [{"from": "free benzotriazole's N bonded to N and C", "eV": {"r²SCAN": -0.76, "HSE06": -0.75, "PBEsol": -0.79}, "initial-state_part_in_r²SCAN_eV": 0.51, "final-state_part_in_r²SCAN_eV": -1.27}], "in_r²SCAN": {"bader_charge_without_and_with_the_hole_e": [-0.61, -0.73], "species'_gain_of_bader_electrons_with_the_hole": 0.14, "correction_for_the_hole's_images_already_included_eV": 2.98}}, {"line": "C 1s", "atom": "C6", "which_is": "C in benzotriazole, bonded to H and 2 C", "atoms_like_it_with_itself": 4, "bond_lengths_ang": {"H": [1.08], "C": [1.38, 1.4]}, "height_over_the_clean_face's_outermost_heavy_atom_ang": 4.4, "binding_energy_eV": {"r²SCAN": 290.01, "HSE06": 290.09, "PBEsol": 290.05}, "shifts": [{"from": "free benzotriazole's C bonded to H and 2 C (the mean of 4 such atoms, at 290.61 eV in r²SCAN, which lie from 290.48 to 290.77)", "eV": {"r²SCAN": -0.61, "HSE06": -0.57, "PBEsol": -0.64}, "initial-state_part_in_r²SCAN_eV": 0.29, "final-state_part_in_r²SCAN_eV": -0.9}], "in_r²SCAN": {"bader_charge_without_and_with_the_hole_e": [0.15, -1.25], "species'_gain_of_bader_electrons_with_the_hole": 0.11, "range_of_the_like_atoms'_initial-state_shifts_from_this_one_eV": [-0.09, 0.11], "correction_for_the_hole's_images_already_included_eV": 3.15}}, {"line": "Zr 3d5/2", "atom": "Zr7", "which_is": "surface Zr bonded to 6 O, and to N of the species", "atoms_like_it_with_itself": 1, "bond_lengths_ang": {"O": [2.04, 2.15, 2.19, 2.2, 2.2, 2.22], "species N": [2.4]}, "height_over_the_clean_face's_outermost_heavy_atom_ang": -1.3, "binding_energy_eV": {"r²SCAN": 186.34, "HSE06": 186.38, "PBEsol": 186.0}, "shifts": [{"from": "the substrate's own line", "eV": {"r²SCAN": 0.23, "HSE06": 0.26, "PBEsol": 0.21}, "initial-state_part_in_r²SCAN_eV": 0.2, "final-state_part_in_r²SCAN_eV": 0.03}], "in_r²SCAN": {"bader_charge_without_and_with_the_hole_e": [2.67, 2.71], "correction_for_the_hole's_images_already_included_eV": 2.47}}, {"line": "O 1s", "atom": "O8", "which_is": "surface O bonded to H and Zr", "atoms_like_it_with_itself": 1, "bond_lengths_ang": {"H": [0.96], "Zr": [2.12]}, "hydrogen_bonds": ["accepted from N, 1.48 Å from the H"], "height_over_the_clean_face's_outermost_heavy_atom_ang": 0.4, "binding_energy_eV": {"r²SCAN": 535.99, "HSE06": 535.95, "PBEsol": 536.05}, "shifts": [{"from": "the substrate's own line", "eV": {"r²SCAN": 1.33, "HSE06": 1.32, "PBEsol": 1.22}, "initial-state_part_in_r²SCAN_eV": 0.23, "final-state_part_in_r²SCAN_eV": 1.1}], "in_r²SCAN": {"bader_charge_without_and_with_the_hole_e": [-1.29, -0.8], "correction_for_the_hole's_images_already_included_eV": 2.64}}], "agreement_of_the_functionals": {"shifts_whose_sign_they_agree_on": 8, "shifts_whose_sign_they_disagree_on": 0, "their_mean_span": "0.06 eV, or 7% of the shifts' mean size"}, "clean_face's_top_atoms'_binding_energies_in_r²SCAN_eV": ["O bonded to H and 2 Zr, 0.0 Å deep: 535.68", "O bonded to H and 2 Zr, 0.3 Å deep: 536.22", "Zr bonded to 7 O, 1.2 Å deep: 186.55", "O bonded to 3 Zr, 1.2 Å deep: 534.07", "Zr bonded to 6 O, 1.7 Å deep: 185.88", "O bonded to 4 Zr, 2.6 Å deep: 534.58", "Zr bonded to 7 O, 2.0 Å deep: 186.24", "O bonded to 3 Zr, 1.8 Å deep: 534.34", "O bonded to 3 Zr, 2.8 Å deep: 534.17"], "structure": {"about": "In Å, with z along the outward normal. The atoms with lines are numbered, and the rest of the species and the slab's nearest atoms follow.", "cell_ang": [[11.97, 0.0, 0.0], [-4.981, 11.115, 0.0], [0.0, 0.0, 27.0]], "atoms": ["N1 0.00 0.00 0.00", "C2 0.45 0.33 2.07", "C3 -0.74 -0.43 2.01", "N4 -0.97 -0.61 0.69", "N5 0.87 0.57 0.79", "C6 1.01 0.70 3.29", "Zr7 0.32 0.02 -2.38", "O8 -2.83 -1.74 -0.67", "C 0.34 0.30 4.43", "C -0.85 -0.46 4.36", "C -1.41 -0.84 3.16", "H 0.74 0.56 5.40", "H -1.33 -0.76 5.29", "H -2.32 -1.43 3.12", "H -1.77 -1.12 0.15", "H 1.92 1.29 3.34", "H -3.71 -1.55 -0.36", "O 1.35 -0.75 -3.96", "Zr -2.71 -1.55 -2.78", "O 1.74 1.63 -2.35", "O -1.48 0.05 -3.64", "O -0.65 -1.94 -2.17", "O -0.80 1.88 -2.02", "O 2.06 -1.02 -1.46", "H -3.80 -3.94 -0.95", "H 2.44 -0.51 -0.73", "O -4.72 -2.13 -2.56", "O -3.83 0.29 -2.68", "O -4.35 -4.61 -1.39", "O -2.31 -3.50 -3.46", "Zr 3.11 -1.79 -3.14", "Zr 0.48 3.40 -2.74", "Zr -2.60 1.91 -3.07"]}, "run_times": ["the ground state of a slab in VASP, in PBEsol and then r²SCAN and then HSE06, with its answer to a field (140 atoms): 3,853 s on 16 vCPUs (AMD EPYC).", "a core hole of a slab in VASP, in PBEsol and then r²SCAN and then HSE06, 8 runs (140 atoms): 2,147 to 3,083 s each on 16 vCPUs (AMD EPYC, Intel Xeon)."]}